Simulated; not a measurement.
{"formula": "Sr6YAl(BO3)6", "space_group": "R-3", "property": "point defect", "of": {"defect": "F on O's site", "site": ["O", "18f", 0.0088, 0.2633, 0.195]}, "method": {"name": "DD-RSH-CAM supercell at one k-point, with the atoms held where r²SCAN left them after a search in PBEsol, and corrected for its size", "program": "VASP 6.6.1, with our DFT code for the band gap and the permittivities, and pydefect 0.10.1 for the correction", "known_error": "Seventeen donors' levels were 0.19 eV from measured ones on average, but the six deeper than 0.1 eV were 0.4 off and the worst 1.7."}, "notes": ["A charge more negative than −1 would be unusual for this defect, and isn't counted. Its last electrons may be trapped on the host's atoms beside it.", "Only the nearest neighbours are listed, so longer bonds may be left out.", "In our tests on nine oxides of Zn, Cd or main-group metals, DD-RSH-CAM's gap was always wider than the measured one, by 0.7 eV on average. So this gap may be too wide, and levels may lie nearer one edge or both than is given.", "The remaining notes are on the crystal's structure and ground state.", "The gap in r²SCAN is typically 20 to 30% too narrow, by our tests."], "caution": "Some of these results are doubtful; see the notes after them.", "structure": {"cell": {"a": 12.164, "c": 9.089}, "sites": [["Sr", "18f", 0.042, 0.4725, 0.3045], ["Y", "3a", 0, 0, 0], ["Al", "3b", 0, 0, 0.5], ["B", "18f", 0.0573, 0.1901, 0.244], ["O", "18f", 0.0088, 0.2633, 0.195], ["O", "18f", 0.0312, 0.8701, 0.151], ["O", "18f", 0.0413, 0.1494, 0.3884]], "relaxed_in": "r²SCAN", "starting_structure": "a calculated one from the Materials Cloud three-dimensional crystals database, as copied in the data set Massive Atomic Diversity"}, "values": {"host_band_gap_eV": 8.9, "stable_charges": [1, -1], "further_charges_may_be_stable": true, "transition_levels": [{"charges": "+1/-1", "above_valence_band_eV": 6.86, "below_conduction_band_eV": 2.03}]}, "ground_state": {"method": "r²SCAN", "program": "our DFT code", "energy_above_hull_meV_per_atom": 0, "magnetic_order": "none"}, "notes_on_the_results": {"notes": ["Charges from +1 to −3 were calculated, in a supercell of 128 atoms whose images lie 12.2 Å apart. There, at one mean-value k-point, away from Γ, VASP relaxed 19 defect structures with PBEsol, and then, with r²SCAN, the best at each charge that the defect held. A relaxation stops, often at its first step in the second functional, once it is predicted to gain under 4 meV more in the first or 8 meV in the second, and that gain is counted. One that runs out of steps may have up to 50 meV left. The size correction (after Kumagai and Oba) uses a static permittivity of 10.1 to 10.4 by axis. Of three sites it is on the one that is lowest at a charge of +1, by 0.28 and 0.29 eV in PBEsol. Its other charges were started only there, and on another site its levels may differ.", "VASP then ran DD-RSH-CAM on five of the defect's structures and on the perfect cell, with the atoms held. Those are the states that were stable in r²SCAN or might become so, and the hybrid hasn't tested any other charge. The valence-band top is the perfect cell's highest level, moved by r²SCAN's step from its k-point to the true top, and the gap of 8.9 eV is DD-RSH-CAM's by our DFT code. DD-RSH-CAM's share of exact exchange falls from 100% at short range to 33% at long range, which is the inverse of the crystal's electronic permittivity, and is half way between at 0.3 Å.", "The study in r²SCAN has these doubts. At a charge of −3, but for the move of the conduction-band bottom to HSE06's, electrons are bound hardly more deeply than in the perfect crystal, if at all, and may lie on the host. So that charge isn't counted. Whether a charge more negative than −1 is stable isn't known, since that turns on an energy that this method can't give. The hybrid ran only on its structures, so a level beside a charge of −3 isn't settled here either.", "As the Fermi level rises through the gap, the defect's charge seems to go from +1 to −1, then −3. (+1/−1) lies 6.86 eV above the valence-band top and 2.03 eV below the conduction-band bottom. It takes more than one electron at once, but there the charge 0 lies 0.02 eV higher, so near that a negative U isn't shown. (−1/−3) isn't settled, and came out 7.86 eV above the valence-band top and 1.03 eV below the conduction-band bottom. It takes more than one electron at once (negative U), and there the charge −2 lies 0.18 eV higher.", "Counting from the valence-band top, the study from r²SCAN's energies, in HSE06's gap of 6.8 eV, has (+1/−1) at 5.18 eV; (−1/−3) at 6.29 eV. That puts (+1/−1) 1.64 eV and (−1/−3) 0.53 eV below HSE06's conduction-band bottom. Not all of that study's levels are settled.", "At a charge of +1, it has 1 B at 1.46 Å, where O had 1 B at 1.37 Å. At a charge of −1, it has 1 B at 2.19 Å, 3 Sr at 2.38 to 2.49 Å and 2 O at 2.64 Å, where O had 1 B at 1.37 Å, 1 O at 2.39 Å and 1 Sr at 2.57 Å, and lies 0.5 Å off the site, and one B atom has moved 0.8 Å off its site. At a charge of −3, it has 1 B at 2.22 Å, 3 Sr at 2.31 to 2.51 Å and 1 O at 2.65 Å, where O had 1 B at 1.37 Å and 1 Sr at 2.57 Å, and lies 0.7 Å off the site.", "At a charge of +1, DD-RSH-CAM leaves a force of 0.8 eV/Å, net of any in the perfect cell, on an atom, so that state might gain up to some tenths of an eV by relaxing."]}, "run_times": {"this_property": ["Our DFT code, r²SCAN DFPT permittivity and Born charges with their ground state (32 atoms, 3×3×3 k-mesh, further k-points of its own for the field's response): 17 s on 16 vCPUs (AMD EPYC).", "Our DFT code, RPA@r²SCAN dielectric matrix at one q-point with its ground state (32 atoms, 1 k-point, 1,619 empty bands, 150 eV screening cutoff): 26 s on 16 vCPUs (Intel Xeon).", "Our DFT code, DD-RSH-CAM single point (32 atoms, 3×3×3 k-mesh): 89 s on 16 vCPUs (Intel Xeon).", "Our DFT code, DD-RSH-CAM's screened stand-in single point with band energies (32 atoms, 3×3×3 k-mesh, bands at 1 k-point): 57 s on 16 vCPUs (AMD EPYC).", "Our DFT code, r²SCAN single point (32 atoms, 3×3×3 k-mesh): 13 s on 4 vCPUs (AMD EPYC).", "Our DFT code, HSE06 single point with band energies (32 atoms, 3×3×3 k-mesh, bands at 1 k-point): 1.7 min on 16 vCPUs (Intel Xeon).", "Our DFT code, r²SCAN single point with band energies (32 atoms, 4×4×4 k-mesh, bands at 4 k-points): 12 s on 16 vCPUs (Intel Xeon).", "Our DFT code, r²SCAN DFPT Γ-point phonons, permittivity and Born charges with their ground state (32 atoms, 3×3×3 k-mesh, further k-points of its own for the field's response): 59 s on 16 vCPUs (AMD EPYC).", "pydefect, finite-size charge corrections, 24 runs: 2 to 4 s each on 4 vCPUs, summing to 57 s.", "Its runs, timed or not, include those on the perfect crystal, and the semilocal search for the defect's structures."]}}